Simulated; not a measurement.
{"formula": "Cs2CaGeCl6", "space_group": "Fm-3m", "property": "refractive index and optical absorption", "method": {"name": "r²SCAN+rVV10 by independent particles, moved to HSE06's gap, without excitons, local fields, phonons or spin–orbit coupling", "program": "dft", "known_error": "In our tests on 54 crystals with direct gaps over 1.2 eV, it missed the refractive index measured below the gap by 3% on average, while Abbe numbers were about a quarter too high, and absorption near the edge was often only half the measured."}, "notes": ["The onsets rest on HSE06's gap, which is too narrow in such halides, and leave out excitons, which lower a real edge and so take back part of that error. In our tests on five, that gap lay from 1.5 eV under the measured edge of absorption to 0.3 above it.", "The remaining notes are on the crystal's structure and ground state.", "The gap of a halide in r²SCAN+rVV10 is typically 25 to 35% too narrow, by our tests."], "structure": {"cell": {"a": 10.638}, "sites": [["Cs", "8c", 0.25, 0.25, 0.25], ["Ca", "4a", 0, 0, 0], ["Ge", "4b", 0.5, 0.5, 0.5], ["Cl", "24e", 0.2525, 0, 0]], "relaxed_in": "r²SCAN+rVV10", "starting_structure": "a calculated one from the Alexandria database"}, "values": {"refractive_index_at_long_wavelengths": 1.82, "electronic_permittivity": 3.31, "refractive_index_at_589_nm": 1.86, "abbe_number": 26, "onset_of_direct_absorption_at_1_per_μm_eV": 4.71, "onset_above_band_gap_eV": 0.0, "onset_of_direct_absorption_at_10_per_μm_eV": 4.92, "direct_absorption_at_589_nm_per_μm": 0, "efficiency_of_an_ideal_solar_cell_0.5_μm_thick_by_direct_absorption_percent": 0.0}, "ground_state": {"method": "r²SCAN+rVV10", "program": "dft", "energy_above_hull_meV_per_atom": 30, "magnetic_order": "none"}, "notes_on_the_results": {"notes": ["Every transition is moved up by 0.63 eV, which makes the least direct gap 4.71 eV, as in HSE06. That is also its band gap.", "The transition across r²SCAN+rVV10's least direct gap, at L, is allowed: its Kane energy 2|p|²/m is 1.72 eV, as a mean over polarisations.", "Up to 12 eV, the mean ε₂, smoothed by 0.1 eV, has 5 peaks, of which the lowest in energy and the most prominent are 4.4 at 5.3 eV, 5.5 at 7.6 eV, 3.7 at 9.1 eV and 3.5 at 10.2 eV."]}, "run_times": {"this_property": ["HSE06 single point with band energies (10 atoms, 16 k-points, bands at 2 k-points): 17 s on 16 vCPUs (Intel Xeon).", "r²SCAN+rVV10 single point with independent-particle optics (10 atoms, 4×4×4 k-mesh, 101 bands, k·p interpolation between the k-points): 28 s on 4 vCPUs (Intel Xeon).", "r²SCAN+rVV10 single point with independent-particle optics (10 atoms, 4×4×4 k-mesh, 1 k-point for the optics, 31 empty bands): 20 s on 4 vCPUs (Intel Xeon).", "Together these used 7.7 vCPU-minutes."]}}